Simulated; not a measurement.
{"formula": "PrPdP", "space_group": "P6_3/mmc", "property": "band gap", "method": {"name": "HSE06, without phonons or spin–orbit coupling", "program": "our DFT code", "known_error": "In our tests HSE06 closed several narrow gaps, of up to 0.3 eV, and an optical one of 0.75 eV. A zero can also be false where the real crystal has a lower symmetry."}, "notes": ["The remaining notes are on the crystal's structure and ground state.", "Pr is calculated as trivalent, with its 4f electrons held in the core, so their moment and levels are left out. Its PAW file is pslibrary's, regenerated with an added f projector that was set by agreement with VASP."], "structure": {"cell": {"a": 4.229, "c": 7.975}, "sites": [["Pr", "2a", 0, 0, 0], ["Pd", "2c", "1/3", "2/3", 0.25], ["P", "2d", "1/3", "2/3", 0.75]], "relaxed_in": "r²SCAN", "starting_structure": "a calculated one from the Materials Project"}, "values": {"band_gap_eV": 0.0}, "ground_state": {"method": "r²SCAN", "program": "our DFT code", "energy_above_hull_meV_per_atom": 0, "band_gap_eV": 0.0, "magnetic_order_without_4f_moments": "none"}, "run_times": {"this_property": ["Our DFT code, HSE06 single point with band energies (6 atoms, 196 k-points, bands at 3 k-points): 68 s on 16 vCPUs (AMD EPYC)."]}}